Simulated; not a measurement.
{"what": "The passage of one W atom through monolayer 1H-MoS₂ with O in place of one S of the upper face.", "series": ["Metals through monolayer 1H-MoS₂ with O in place of one S of the upper face (the metal changes)", "W through openings in monolayer 1H-MoS₂ (the opening changes)", "W through sheets with O in place of one chalcogen of the upper face (the sheet changes)"], "method": "Plane-wave PAW DFT in our DFT code, with a smooth cutoff about 540 eV, Gaussian smearing of 0.01 eV, a dipole correction and a search for lower electronic states at each minimum and top. Structures, and every value that names no other method, are from r²SCAN+rVV10 on Γ alone, at its own lattice constant. The values of HSE06+rVV10, rev-vdW-DF2, RPBE are single points at those structures, and not their own minima or saddles. HSE06's rVV10 has our DFT code's own fitted damping. RPBE has no dispersion. Each value under energies includes the change that r²SCAN+rVV10 gave on a Γ-centred 3×3 k-mesh. The periodic cell is neutral, with one guest, and the sheet free-standing, with no substrate, metal film or field. Energies are static, with no zero-point or thermal terms, and with collinear spin and no spin–orbit coupling.", "search": "The learned potential PET-MAD-S 1.6 proposed the structures: it dropped the atom on up to ten spots of each face (or of one, where they're alike) and put it at 16 random places in the sheet, all within 2.4 Å of the defect's middle, and relaxed 12 ways through, of which 3 had their minima relaxed in DFT. The minima and tops given here were then relaxed in r²SCAN+rVV10, with every atom free and the cell fixed, the tops by a climbing elastic band. The atom was also dropped into the widest channel in r²SCAN+rVV10 itself. The path is the lowest over all those hops, which may be joined through copies by symmetry. Hops that looked far lower than the highest weren't climbed. No path was tried on which the atom stays behind in place of one of the sheet's, so a lower route may exist. Bands were split at their relaxed dips, which then count as stops. The landings and the path were chosen on the coarser k-mesh. In choosing the deepest minimum, one more within 0.15 eV of the lowest was also compared on the finer one.", "lab_check": "The barriers are unchecked, as we found no measured one for a metal's passage through a known opening. Against related measurements, mostly on supported sheets or bulk crystals, r²SCAN+rVV10 missed two of our marks. Taking a top under the free atom's energy plus 0.3 eV as passable, it gave 4 of 5 reported outcomes (3 of them inferred with DFT's help), but not the only one that was blocked, Au at bilayer silica. For K on graphene it gave a binding 46% (0.46 eV) stronger, and a height just over 7% lower, than those on graphite, against marks of 25% and 7%. It met our marks on 6 bond lengths in graphene's holes (1.2% off on average; 4 are EXAFS fits of N-doped carbon powders) and on adatoms' sites and magnetism (5 of 6 right, but not Co's site).", "known_errors": "The search can miss a lower path or minimum. A second one, with other random starts and twice the effort, moved 5 of 58 random cases' barriers by over 0.1 eV: one down by 0.4 eV (53%), and four up by 8 to 14%. Another learned potential led DFT to a barrier over 0.1 eV lower in 2 of 27 (by 4 to 5%), and to such a deeper minimum in 1 of 28 (by 7% of its binding). Cells about twice as large moved 10 barriers by 0.05 eV on average (1.5% of their mean, but 45% of the smallest), and their binding energies by up to 7%, though the cases that depend most on the k-mesh weren't among them. In 4 cases VASP, on the same structures, differed by up to 0.02 eV in the barrier (at most 8%) and up to 0.13 eV in the binding energy (29% of that one).", "definitions": "A minimum counts if the guest has pulled none of the sheet's atoms from its place and lies within 3.2 Å of the defect's axis, or else only where no other was found. A landing is the lowest such one that an atom dropped from that side relaxed into, which can lie within the sheet, or at which the proposed paths stopped at over 2.1 Å from the middle on that side, if the way from there has the same top. A barrier is the path's top over that landing, so it leaves out the energy to get away again afterwards. The binding energy is the free atom's and the empty sheet's, less that of the deepest minimum that counts, which needn't lie on the path. A height is over the sheet's middle plane, as that lies about the atom. The solid metal is bcc W. A stop at which one of the sheet's atoms has crossed to the other face is no landing.", "doubts": ["Some of these results are doubtful; see the notes after them."], "empty_sheet": {"cell": "Mo27S53O1", "unstrained_lattice_constant_A": 3.172, "faces_are_alike": false, "widest_straight_channel_radius_to_the_nuclei_A": 1.78, "cell_moment_muB": {"r²SCAN+rVV10": 0.0, "HSE06+rVV10": 0.0, "rev-vdW-DF2": 0.0, "RPBE": 0.0}, "highest_filled_and_lowest_empty_level_from_the_upper_vacuum_eV": {"r²SCAN+rVV10": [-6.13, -4.46], "HSE06+rVV10": [-6.46, -4.34]}, "about": "This is the lowest form that was found from starts near the plain cut. One whose atoms have hopped to other sites could be lower.", "largest_move_as_the_opening_relaxed_A": 0.18}, "free_atom_moment_muB": {"r²SCAN+rVV10": 6.0, "HSE06+rVV10": 6.0, "rev-vdW-DF2": 6.0, "RPBE": 6.0}, "outcome": "A trap lies on the path, out of which the atom has to climb about 3.7 eV in r²SCAN+rVV10, more than the barrier from above. In r²SCAN+rVV10 the cell's moment is 4 μB at the upper landing and 0 at the top, so the barrier assumes that the spin changes freely on the way.", "energies": {"barrier_from_above_eV": {"r²SCAN+rVV10": 1.78, "HSE06+rVV10": 1.33, "rev-vdW-DF2": 1.48, "RPBE": 1.68}, "barrier_from_below_eV": {"r²SCAN+rVV10": 3.65, "HSE06+rVV10": 2.98, "rev-vdW-DF2": 3.62, "RPBE": 4.09}, "binding_energy_eV": {"r²SCAN+rVV10": 4.33, "HSE06+rVV10": 4.46, "rev-vdW-DF2": 4.79, "RPBE": 3.58}, "top_over_the_free_atom_eV": {"r²SCAN+rVV10": -0.57, "HSE06+rVV10": -1.01, "rev-vdW-DF2": -1.17, "RPBE": 0.09}, "top_over_the_deepest_minimum_eV": {"r²SCAN+rVV10": 3.76, "HSE06+rVV10": 3.45, "rev-vdW-DF2": 3.62, "RPBE": 3.67}, "deepest_minimum_over_the_solid_metal_eV": {"r²SCAN+rVV10": 4.03}, "top_over_the_solid_metal_eV": {"r²SCAN+rVV10": 7.79}, "deepest_minimum_over_an_adatom_on_the_perfect_sheet_eV": {"r²SCAN+rVV10": -2.4, "HSE06+rVV10": -2.63, "rev-vdW-DF2": -2.65, "RPBE": -2.27}, "top_over_an_adatom_on_the_perfect_sheet_eV": {"r²SCAN+rVV10": 1.36, "HSE06+rVV10": 0.83, "rev-vdW-DF2": 0.96, "RPBE": 1.4}}, "landing_from_above": {"nearest_neighbours_A": {"O": [2.02], "S": [2.23, 2.41, 2.71], "Mo": [2.62, 3.21, 3.24]}, "guest_hirshfeld_moment_muB": 2.21, "guest_bader_charge_e": 1.14, "sheet_bonds_opened": ["Mo–S from 2.41 to 3.40 Å"], "largest_move_of_a_sheet_atom_A": 0.8, "cell_moment_muB": {"r²SCAN+rVV10": 4.0, "HSE06+rVV10": 4.0, "rev-vdW-DF2": 4.0, "RPBE": 4.0}, "highest_filled_and_lowest_empty_level_from_the_upper_vacuum_eV": {"r²SCAN+rVV10": [-5.0, -4.38], "HSE06+rVV10": [-5.26, -4.24]}}, "landing_from_below": {"nearest_neighbours_A": {"S": [2.14, 2.46, 2.46], "Mo": [2.6, 2.6, 3.06]}, "guest_hirshfeld_moment_muB": 0.0, "guest_bader_charge_e": 1.06, "sheet_bonds_opened": ["Mo–S from 2.41 to 4.35 Å", "Mo–S from 2.41 to 4.35 Å", "Mo–S from 2.41 to 3.88 Å"], "largest_move_of_a_sheet_atom_A": 2.05, "cell_moment_muB": {"r²SCAN+rVV10": 0.0, "HSE06+rVV10": 0.0, "rev-vdW-DF2": 0.0, "RPBE": 0.0}, "highest_filled_and_lowest_empty_level_from_the_upper_vacuum_eV": {"r²SCAN+rVV10": [-5.7, -4.66], "HSE06+rVV10": [-6.01, -4.47]}}, "top_of_the_path": {"nearest_neighbours_A": {"O": [1.98], "S": [2.28, 2.4, 2.51, 2.58], "Mo": [2.56, 2.6, 2.83, 3.13]}, "guest_hirshfeld_moment_muB": 0.06, "guest_bader_charge_e": 1.46, "sheet_bonds_opened": ["Mo–O from 2.06 to 3.48 Å", "Mo–S from 2.41 to 4.58 Å", "Mo–S from 2.41 to 3.30 Å"], "sheet_bonds_made": ["Mo–S from 4.07 to 2.66 Å", "Mo–S from 4.02 to 2.47 Å"], "largest_move_of_a_sheet_atom_A": 1.6, "cell_moment_muB": {"r²SCAN+rVV10": 0.0, "HSE06+rVV10": 0.0, "rev-vdW-DF2": 0.0, "RPBE": 0.0}, "highest_filled_and_lowest_empty_level_from_the_upper_vacuum_eV": {"r²SCAN+rVV10": [-5.58, -5.27], "HSE06+rVV10": [-5.89, -5.22]}, "energy_of_bending_the_sheet_alone_eV": 8.96}, "lower_minimum_with_an_atom_of_the_sheet_out_of_its_place": {"under_the_deepest_that_counts_eV": 0.82, "from_the_axis_A": 0.7, "nearest_neighbours_A": {"O": [1.71], "S": [2.48, 2.48], "Mo": [2.62, 2.62, 3.02]}, "sheet_bonds_opened": ["Mo–O from 2.06 to 3.98 Å", "Mo–O from 2.06 to 3.98 Å", "Mo–O from 2.06 to 3.53 Å"]}, "structures": {"about": "Cartesian positions in Å, from r²SCAN+rVV10, of the guest and of 24 of the sheet's atoms about its way.", "cell": [[14.276, 8.242, 0.0], [-14.276, 8.242, 0.0], [0.0, 0.0, 17.0]], "empty": ["Mo 3.16 -1.82 -0.02", "Mo 1.52 0.88 -0.08", "S 3.10 0.01 1.53", "S 3.17 0.01 -1.58", "Mo -1.52 0.88 -0.08", "O 0.00 0.00 1.00", "S 0.00 0.00 -1.73", "Mo -3.17 3.65 0.00", "S -1.55 2.68 1.53", "S -1.60 2.74 -1.58", "Mo 0.00 3.64 -0.02", "S 1.55 2.68 1.53", "S 1.60 2.74 -1.58", "S 0.00 5.46 1.56", "Mo 3.17 3.65 0.00", "Mo -3.16 -1.82 -0.02", "S -1.54 -2.68 1.53", "S -1.57 -2.75 -1.58", "Mo 0.00 -1.75 -0.08", "S 1.54 -2.68 1.53", "S 1.57 -2.75 -1.58", "Mo -4.74 0.92 0.00", "S -3.10 0.01 1.53", "S -3.17 0.01 -1.58"], "landing_from_above": ["W -0.67 1.30 2.20", "Mo 3.17 -1.85 -0.09", "Mo 1.56 0.81 -0.11", "S 3.12 -0.05 1.49", "S 3.20 0.02 -1.63", "Mo -1.45 0.76 -0.25", "O 0.05 -0.14 0.98", "S 0.09 -0.08 -1.82", "Mo -3.20 3.70 0.11", "S -1.73 3.26 2.05", "S -1.60 2.77 -1.46", "Mo -0.06 3.68 0.14", "S 1.38 2.49 1.77", "S 1.53 2.77 -1.47", "S 0.01 5.56 1.62", "Mo 3.16 3.65 0.01", "Mo -3.14 -1.83 -0.06", "S -1.52 -2.72 1.46", "S -1.60 -2.79 -1.66", "Mo 0.03 -1.86 -0.17", "S 1.56 -2.73 1.45", "S 1.62 -2.82 -1.67", "Mo -4.72 0.94 0.05", "S -2.96 0.03 1.50", "S -3.24 0.01 -1.63"], "landing_from_below": ["W 0.00 0.77 -1.96", "Mo 3.16 -1.82 0.03", "Mo 1.57 0.90 0.10", "S 3.17 -0.06 1.66", "S 3.15 0.01 -1.48", "Mo -1.57 0.90 0.10", "O 0.00 0.04 1.13", "S 0.00 -0.41 -3.74", "Mo -3.16 3.62 0.02", "S -1.56 2.75 1.61", "S -1.53 2.66 -1.61", "Mo 0.00 3.64 0.01", "S 1.56 2.75 1.61", "S 1.53 2.66 -1.61", "S 0.00 5.49 1.55", "Mo 3.16 3.62 0.02", "Mo -3.16 -1.82 0.03", "S -1.51 -2.66 1.54", "S -1.55 -2.66 -1.56", "Mo 0.00 -1.63 -0.06", "S 1.51 -2.66 1.54", "S 1.55 -2.66 -1.56", "Mo -4.75 0.92 0.07", "S -3.17 -0.06 1.66", "S -3.15 0.01 -1.48"], "top_of_the_path": ["W -0.57 1.15 -0.87", "Mo 3.29 -1.90 -0.06", "Mo 1.87 0.66 -0.27", "S 3.23 -0.09 1.51", "S 3.50 -0.15 -1.72", "Mo -2.95 1.59 0.05", "O 0.11 0.04 0.62", "S 0.54 -0.35 -2.19", "Mo -3.19 4.05 0.12", "S -1.54 2.81 1.49", "S -1.73 3.10 -1.66", "Mo -0.02 3.82 -0.08", "S 1.53 2.54 1.34", "S 1.40 2.58 -1.72", "S 0.02 5.51 1.60", "Mo 3.12 3.57 -0.10", "Mo -3.09 -1.82 -0.10", "S -1.47 -2.60 1.43", "S -1.55 -2.81 -1.67", "Mo 0.11 -1.84 -0.25", "S 1.58 -2.67 1.46", "S 1.72 -2.90 -1.64", "Mo -5.18 0.69 0.24", "S -3.32 -0.09 1.62", "S -2.64 0.05 -1.77"]}, "notes_on_the_results": {"doubts": ["At the landing from below the guest has pulled one of the sheet's atoms from its place, so the opening has changed."]}, "run_times": ["relaxation with r²SCAN+rVV10 in our DFT code (3 atoms): 6 s on 8 vCPUs (AMD EPYC).", "starting structures, relaxed by the learned potential PET-MAD-S 1.6 (81 atoms): 47 s on 4 vCPUs (AMD EPYC).", "r²SCAN+rVV10 relaxations in our DFT code, with searches for lower electronic states, 21 runs (81 to 82 atoms): 110 to 1,259 s each on 16 vCPUs (AMD EPYC, Intel Xeon Platinum 8488C).", "a search for resting places and paths, by the learned potential PET-MAD-S 1.6 (82 atoms): 2,016 s on 8 vCPUs (AMD EPYC).", "r²SCAN+rVV10 climbing elastic band in our DFT code, with a search for lower electronic states at its top, 10 runs (82 atoms): 671 to 4,691 s each on 16 vCPUs (AMD EPYC, Intel Xeon, Intel Xeon Platinum 8488C).", "single points in our DFT code, with searches for lower electronic states, by r²SCAN+rVV10, rev-vdW-DF2, RPBE, 7 runs (1 to 82 atoms): 75 to 1,299 s each on 16 vCPUs (AMD EPYC, Intel Xeon).", "HSE06+rVV10 single point in our DFT code, started from r²SCAN+rVV10's, with searches for lower electronic states, 4 runs (1 to 82 atoms): 14 to 60 s each on one H200.", "HSE06+rVV10 single point in our DFT code, started from r²SCAN+rVV10's, with searches for lower electronic states, 2 runs (82 atoms): 58 to 62 s each on one H100.", "single points in our DFT code, with searches for lower electronic states, by r²SCAN+rVV10 (81 atoms): 521 s on 16 vCPUs (AMD EPYC).", "r²SCAN+rVV10 relaxation of the solid metal in our DFT code (1 atoms): 14 s on 8 vCPUs (AMD EPYC)."]}